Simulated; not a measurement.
{"formula": "YAcPuO6", "space_group": "P-31c", "property": "magnetic ground state among collinear orders", "method": {"name": "r²SCAN", "program": "dft", "known_error": "On compounds of Ce, Yb and the actinides in our tests, it told rightly whether a magnet has a net moment or is an antiferromagnet in 29 of 41, and gave moments to 30 of 43 that have no magnetic order."}, "notes": ["The moments are spins alone, and a site's is that within a sphere whose radius is about 0.4 of its atom's shortest bond.", "The values with spin–orbit coupling rest on a further run, with no atom moved and the spins started along c. All the others leave it out. A small change in an actinide's spin doesn't show that the coupling matters little.", "A partly filled 5f shell has several states in r²SCAN, and a calculation can end in one that is up to 0.1 eV per atom above the lowest, with another gap and another ranking of the magnetic orders.", "The moments on plutonium are the spins alone, without the orbital moment, which opposes the spin and is usually as large or larger. The real moments on plutonium, and their order, may be quite different, or they may vanish.", "r²SCAN puts the filled 5f levels of plutonium too high and the empty ones too low, so the real gap may be much wider than r²SCAN's, as it was by 1.5 to 2 eV in our tests of three dioxides.", "The ground state's two gaps alone don't show whether spin–orbit coupling has inverted the bands.", "With spin–orbit coupling a gap in r²SCAN is usually too narrow, unless the bands are inverted, so it needn't be nearer the real one than the gap without."], "caution": "Some of these results are doubtful; see the notes after them.", "values": {"magnetic_order": "ferromagnetic", "kind_of_order_is_decided_in_this_method": false, "net_moment_μB_per_formula_unit": 2.0, "magnetisation_T": 0.16, "site_moments_μB": {"Pu": 2.05, "O": -0.07}, "with_spin_orbit": {"sizes_of_spin_moments_μB": {"Pu": 1.83}, "net_spin_moment_μB_per_formula_unit": 1.79}, "without_it_on_the_same_k_points": {"sizes_of_spin_moments_μB": {"Pu": 2.05}, "net_spin_moment_μB_per_formula_unit": 2.0}, "list_of_orders": [{"order": "parallel spins", "energy_meV_per_magnetic_atom": 0}, {"order": "spins opposed in none of the Pu–Pu pairs at 5.79 Å and half at 6.14 Å", "energy_meV_per_magnetic_atom": 0.4}, {"order": "spins opposed in 2/3 of the Pu–Pu pairs at 5.79 Å and 2/3 at 6.14 Å", "energy_meV_per_magnetic_atom": 2.2}, {"order": "spins opposed in 2/3 of the Pu–Pu pairs at 5.79 Å and half at 6.14 Å", "energy_meV_per_magnetic_atom": 2.2}]}, "structure": {"cell": {"a": 5.787, "c": 10.292}, "sites": [["Y", "2c", "1/3", "2/3", 0.25], ["Ac", "2b", 0, 0, 0], ["Pu", "2d", "2/3", "1/3", 0.25], ["O", "12i", 0.0253, 0.3754, 0.6411]], "relaxed_in": "r²SCAN", "starting_structure": "a calculated one from the Alexandria database"}, "ground_state": {"method": "r²SCAN", "program": "dft", "energy_above_hull_meV_per_atom": 79}, "notes_on_the_results": {"notes": ["By their coarse meshes of k-points, the list's energies can be several meV off.", "The magnetic order is undecided, since the lowest states are too close to rank with confidence. One of them has opposed spins and no net moment, and the values are for another.", "This is the lowest state found from seven collinear starts. The list's distances and energies, per Pu, are from rougher runs with fewer k-points, on the structure relaxed from parallel spins. With the full k-points, and relaxed only where that promised a gain, the best other state lies 0.4 meV per Pu higher. In the rougher runs, an opposed order at +2.3 meV per Pu has a gap in r²SCAN that is 0.10 eV wider than parallel spins'. The list leaves out further states, from +2.3 up."]}}